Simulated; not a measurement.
{"formula": "NaGaH4", "space_group": "Cmcm", "property": "surface energy and band edges", "of": {"face": "(0 0 1)", "termination": "H, with NaGaH2 at 1.26 Å beneath it as cut"}, "method": {"name": "r²SCAN on a slab, with HSE06 for the band edges that are marked so", "program": "dft", "known_error": "In our tests on ten faces, ionisation energies were on average 0.4 eV off in HSE06 and 0.8 in r²SCAN, and up to 1.1 and 1.7 too low (MgO), and seven faces' affinities 0.3 and 0.4 eV off on average, and up to 0.9 and 1.2; the surface energy is untested."}, "notes": ["The cut breaks 9.0 Na–H (2.27 Å) bonds per nm², for the two new faces together.", "The slab is bare and stoichiometric. A learned potential (PET-OMat) chose its cut and starting positions, from which r²SCAN relaxed it, with its middle held. A reconstruction may have been missed.", "The remaining notes are on the crystal's structure and ground state.", "The gap in r²SCAN is typically 20 to 30% too narrow, by our tests."], "caution": "Some of these results are doubtful; see the notes after them.", "structure": {"cell": {"a": 6.988, "b": 6.335, "c": 7.046}, "sites": [["Na", "4c", 0, 0.1545, 0.25], ["Ga", "4c", 0, 0.6572, 0.25], ["H", "8f", 0, 0.1924, 0.5709], ["H", "8g", 0.183, 0.51, 0.25]], "relaxed_in": "r²SCAN", "starting_structure": "a measured one from the Crystallography Open Database", "slab": {"atoms": 36, "thickness_A": 21.1, "surface_cell": {"a": 4.72, "b": 4.72, "gamma": 95.6}}}, "values": {"surface_energy_J_per_m2": 0.13, "ionisation_energy_eV": 6.88, "electron_affinity_eV": 1.54, "ionisation_energy_hse06_eV": 7.34, "electron_affinity_hse06_eV": 1.41, "gap_at_face_eV": 5.33, "tensile_surface_stress_averaged_over_directions_N_per_m": 0.2, "outer_atoms_move_out_from_slab_middle_A": {"H": 0.03}}, "ground_state": {"method": "r²SCAN", "program": "dft", "energy_above_hull_meV_per_atom": 0, "magnetic_order": "none"}, "notes_on_the_results": {"notes": ["The face is weakly bound and r²SCAN lacks long-range dispersion forces, so its surface energy may be too low."]}, "run_times": {"this_property": ["The learned potential PET-OMat, first guess at the structure, which DFT may not use (12 atoms): 7 s on 4 vCPUs (Intel Xeon).", "The learned potential PET-OMat, screening and relaxations of candidate slabs, 3 runs (at most 128 atoms): from 30 s (1 face) to 8.1 min (13 faces) on 16 vCPUs, summing to 9.9 min.", "r²SCAN relaxation in a fixed cell, 6 runs (cell with vacuum, 4 steps): from 8 s (24 atoms, 16 k-points) to 18 s (72 atoms, 9 k-points) on 16 vCPUs (AMD EPYC), summing to 71 s.", "r²SCAN single point, 9 runs: from 6 s (12 atoms, 84 k-points) to 20 s (36 atoms, 12 k-points, cell with vacuum) on 4 vCPUs (AMD EPYC), summing to 1.7 min.", "r²SCAN single point, 3 runs (cell with vacuum): from 7 s (36 atoms, 25 k-points) to 12 s (60 atoms, 12 k-points) on 16 vCPUs (AMD EPYC), summing to 30 s.", "r²SCAN single point with band energies, 3 runs (cell with vacuum): from 14 s (36 atoms, 25 k-points, bands at 24 k-points) to 21 s (60 atoms, 12 k-points, bands at 16 k-points) on 16 vCPUs (AMD EPYC), summing to 55 s.", "r²SCAN single point with band energies, 2 runs (12 atoms, bands at 1 k-point): 5 s (63 k-points) and 6 s (32 k-points) on 4 vCPUs (AMD EPYC).", "HSE06 single point with band energies (12 atoms, 32 k-points, bands at 2 k-points): 9 s on 16 vCPUs (AMD EPYC).", "HSE06 single point, 3 runs (cell with vacuum): from 15 s (24 atoms, 9 k-points) to 31 s (48 atoms, 4 k-points) on 16 vCPUs (AMD EPYC), summing to 63 s.", "Together these used 3.8 vCPU-hours.", "These runs were for 3 cuts of its faces together."]}}